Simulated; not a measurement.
{"formula": "Pd5Sb", "space_group": "C2/m", "property": "relaxed structure and formation energy", "method": {"name": "r²SCAN", "program": "dft", "known_error": "On alloys and other crystals with few anions or none in our tests, it missed measured formation enthalpies by 0.05 eV per atom and volumes by 1.5% on average. Its competing phases and elements may have used any of our builds. Put on one zero, their energies agreed within 0.13 meV per atom in nine of ten, but about one magnetic run in fifty ended in another state."}, "notes": ["A learned potential took the relaxation's first steps, and DFT finished it. No distortion of lower symmetry was looked for, except any that an order of spins or orbitals brings, so the crystal may be unstable against one.", "The values with spin–orbit coupling rest on a further run, with no atom moved. All the others leave it out.", "The hull is built from a list of measured and predicted phases of these elements, in the same method. Most of those were relaxed by a learned potential and then loosely by DFT, which in a few left the potential's cell as it was.", "In our tests the cohesive energies of 22 transition metals missed by 0.4 eV per atom on average, and a compound carries its elements' errors in proportion.", "The states at the Fermi level are averaged over about 0.1 eV.", "A label such as Pd1 counts that element's sites, in the structure's order.", "The formation energy is relative to fcc Pd (ferromagnetic in r²SCAN, unlike the real metal; the moments lower that metal by about 10 meV per Pd atom) and rhombohedral Sb."], "structure": {"cell": {"a": 8.695, "b": 4.061, "c": 5.588, "beta": 107.38}, "sites": [["Pd", "2a", 0, 0, 0], ["Pd", "4i", 0.3328, 0, 0.6681], ["Pd", "4i", 0.334, 0, 0.1657], ["Sb", "2c", 0, 0, 0.5]], "relaxed_in": "r²SCAN", "before_relaxation": {"source": "a calculated one from the Alexandria database", "space_group": "C2/m", "cell": {"a": 8.773, "b": 4.103, "c": 5.639, "beta": 107.42}, "sites": [["Pd", "2a", 0, 0, 0], ["Pd", "4i", 0.3324, 0, 0.6684], ["Pd", "4i", 0.3344, 0, 0.1658], ["Sb", "2c", 0, 0, 0.5]]}}, "values": {"formation_energy_eV_per_atom": -0.304, "energy_above_hull_meV_per_atom": 11, "cohesive_energy_eV_per_atom": 4.15, "band_gap_eV": 0.0, "states_at_fermi_level_per_eV_per_atom": 0.49, "unenhanced_sommerfeld_coefficient_mJ_per_K2_per_mol_of_atoms": 1.16, "density_g_per_cm3": 11.53, "volume_Å3_per_atom": 15.69, "magnetic_order": "none", "formation_energy_with_spin_orbit_eV_per_atom": -0.298, "band_gap_with_spin_orbit_eV": 0.0, "states_at_fermi_level_with_spin_orbit_per_eV_per_atom": 0.5, "dimensions_of_bonding": 3, "is_polar": false, "nearest_neighbours_Å": {"Pd–Sb": 2.76, "Pd–Pd": 2.77}, "neighbours": {"Pd1": "10 Pd (2 at 2.77, 4 at 2.80 and 4 at 2.84 Å) and 2 Sb at 2.79 Å [cuboctahedron]", "Pd2": "3 Sb (1 at 2.76 and 2 at 2.82 Å) and 9 Pd at 2.77 to 2.85 Å [cuboctahedron]", "Pd3": "10 Pd at 2.77 to 2.84 Å and 2 Sb at 2.84 Å [cuboctahedron]", "Sb": "12 Pd at 2.76 to 2.84 Å [cuboctahedron]"}, "lowest_mixture_of_other_formulas": [{"formula": "Pd13Sb2", "space_group": "P-1", "share_of_atoms": 0.5, "formation_energy_eV_per_atom": -0.256, "structure_is_by_analogy": true}, {"formula": "Pd4Sb", "space_group": "P-1", "share_of_atoms": 0.5, "formation_energy_eV_per_atom": -0.353, "structure_is_by_analogy": true}], "energy_above_that_mixture_meV_per_atom": 0}, "notes_on_the_results": {"notes": ["The crystal lies 11 meV per atom above another structure of this formula, one built by analogy with a form of Pd₅As, in space group C2/m too but with its atoms arranged differently. That structure has a formation energy of −0.315 eV per atom and 15.9 Å³ per atom, and is listed with 12 atoms in its primitive cell. On its own mesh of k-points, that structure's gap is zero in r²SCAN.", "No lower state came from starting with parallel spins."]}, "run_times": {"relaxation_and_ground_state": ["The learned potential PET-MAD, first guess at the structure, which DFT may not use (6 atoms): 11 s on 4 vCPUs (AMD EPYC).", "r²SCAN single point, 5 runs (6 atoms): from 9 s (108 k-points, spin-polarised) to 18 s (972 k-points) on 4 vCPUs (AMD EPYC), summing to 63 s.", "r²SCAN relaxation (6 atoms, 480 k-points, 6 steps): 12 s on 16 vCPUs (AMD EPYC).", "r²SCAN single point with band energies (6 atoms, 480 k-points, bands at 598 k-points): 15 s on 16 vCPUs (AMD EPYC).", "r²SCAN single point with density of states (6 atoms, 245 k-points, 1,960-point k-mesh for the density of states): 9 s on 16 vCPUs (AMD EPYC).", "r²SCAN+SOC single point with density of states (6 atoms, 245 k-points, 1,960-point k-mesh for the density of states): 31 s on 16 vCPUs (AMD EPYC).", "Together these used 23 vCPU-minutes."]}}